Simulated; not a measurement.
{"formula": "CsRb3Mg2Pb2", "space_group": "Pm", "property": "spin–orbit splittings at the band edges", "method": {"name": "r²SCAN with spin–orbit coupling", "program": "dft", "known_error": "In our tests on 11 semiconductors with no atom heavier than tellurium, r²SCAN's split-off energies were typically 5% under the measured ones (in Carrier and Wei, arXiv:cond-mat/0403409), while its gaps are usually too narrow, and its spin splittings have had only one test against measurement (Sakano et al., arXiv:1205.3005)."}, "notes": ["The bands, and so the gap, were made self-consistent with spin–orbit coupling, with no atom moved.", "Coordinates of k are in the reciprocal axes of the conventional cell.", "The remaining notes are on the crystal's structure and ground state.", "The ground state's two gaps alone don't show whether spin–orbit coupling has inverted the bands.", "Without spin–orbit coupling, the gap in r²SCAN of a compound of Pb, Bi or Po can be far wider than the real one, as it is in PbTe and Bi₂Te₃."], "caution": "Some of these results are doubtful; see the notes after them.", "values": {"r²SCAN_gap_without_the_coupling_eV": 0.17, "r²SCAN_gap_with_the_coupling_eV": 0.1, "valence_top_at": "near k = (0.17, 0.33, 0.25)", "conduction_bottom_at": "near k = (0, 0.01, 0)", "valence_spin_splitting_meV": 28, "conduction_spin_splitting_meV": 14, "conduction_spin_splitting_coefficient_α_eV_Å": 0.76}, "structure": {"cell": {"a": 7.346, "b": 6.807, "c": 7.539, "beta": 104.95}, "sites": [["Cs", "1a", 0, 0, 0], ["Rb", "1a", 0.3431, 0, 0.6662], ["Rb", "1b", 0.0752, 0.5, 0.3847], ["Rb", "1b", 0.7312, 0.5, 0.7202], ["Mg", "2c", 0.5408, 0.25, 0.1947], ["Pb", "1a", 0.7812, 0, 0.4529], ["Pb", "1b", 0.2948, 0.5, 0.9408]], "relaxed_in": "r²SCAN", "starting_structure": "a calculated one from the Open Quantum Materials Database"}, "ground_state": {"method": "r²SCAN", "program": "dft", "energy_above_hull_meV_per_atom": 3, "magnetic_order": "none"}, "notes_on_the_results": {"notes": ["In so narrow a gap the coupling may have inverted the bands, which this calculation doesn't check.", "Without the coupling, neither edge is a threefold level that lies clear of the other bands, so no split-off energy is given.", "Spins at the valence edge: the band's two branches lie 28 meV apart. The edge is a valley away from the k-points at which time reversal makes them meet, so it has no linear coefficient. Of such points the band comes nearest to the edge at the zone-boundary point k = (0, 0.5, 0.5), 93 meV lower, near which its branches part by 2αk, with α of 0.87 eV Å roughly along [2 0 3], 0.20 along [0 1 0], and next to nothing at right angles to both.", "Spins at the conduction edge: the band's two branches lie 14 meV apart. The edge lies 0.010 Å⁻¹ from Γ, where time reversal makes them meet, and 3.7 meV lower than the band there. Near Γ they part by 2αk, with a linear coefficient α of 0.76 eV Å along [0 1 0], 0.39 along [3 0 −1], and next to nothing at right angles to both. The spins circle round the point at right angles to k, in Rashba's pattern. Their component along any one axis makes up at most 69% of their squared length, with each direction of k weighted by its splitting squared. Rashba's pattern makes up 88% of the spins' squared length, with the same weights."]}, "run_times": {"this_property": ["r²SCAN+SOC single point with band energies (8 atoms, 40 k-points, with a search for the band edges over many further k-points): 37 s on 16 vCPUs (AMD EPYC)."]}}